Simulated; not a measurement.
{"material": "amorphous SiO₂/largely crystalline HfO₂ with an oxide layer of Nd, at 3.6×10¹⁴ cations/cm²", "family": "thinner and thicker dipole layers between amorphous silica and largely crystalline hafnia", "design": {"dopant": "Nd", "codopant": null, "share": 50, "cations": 4}, "added_cations_1e14_per_cm2": {"Nd": 3.63}, "method": "Learned potentials made this structure. NEP89 quenched the two films, and PET-MAD relaxed them, and then, with every mass set to 25 u, melted the middle of the stack at 5000 K, held it at 3200 K for 4.5 ps, cooled it to 1400 K in 9 ps and then to 100 K, and relaxed it. r²SCAN in our DFT code at 500 eV (PAW, Γ point, dipole correction) then relaxed it for up to 12 steps, towards 0.12 eV/Å. Atoms tagged 0 stayed where the potentials put them, and those tagged 2 moved as one body. The undoped stacks' and crystalline oxides' values were calculated beforehand in our DFT code, with the same PAW files. A threshold shift is the vacuum step of a blank, which is the same stack with a layer of HfO₂, less this stack's. The learned potential is poor for open 4f shells, so it melted La in place of Nd, and only the DFT relaxation tells the two apart. There Nd is trivalent, with its 4f electrons held in the core, so their levels are left out of the gap. The blank's layer has as many cations as this one. What HSE06 adds to the blank is taken from a blank with eight. No cell was tested for whether bonds still join the silica to the hafnia.", "check_against_measurements": "At this dose the method failed its check. With La, Al and Y, mean shifts from the blank were 0.165 V off, where predicting no shift gives 0.166, though the three came out in the measured order. From the stack with no layer, which wasn't the check's zero, they were 0.05 V off. The measured values were interpolated or scaled from other doses, and the other elements and quantities are unchecked at this one. No measured shift was compared for Nd.", "limits": "There is no silicon channel, gate metal or fixed charge, and the layer was put at the interface by hand. The potentials have no explicit long-range electrostatics. PET-MAD's energies favour large dipoles more than r²SCAN's do, so it probably exaggerates differences between layers. The slab's free faces can set its gap. The melt's height is fixed by an assumed volume for each oxide, which the added thickness mostly repeats.", "note": "This is one small glass. Its step scatters from glass to glass by 0.6 to 1.2 V, depending on the layer, so only the mean of many is a prediction. A state's shares are as our DFT code divides it among the atoms, and another division would give other shares.", "caution": "Some of these results are doubtful; see the notes after them.", "zero_of_the_shifts": "The blank only adds HfO₂ to HfO₂, which should shift nothing, yet its vacuum step lies 0.21 ± 0.05 V from that of the stack with no layer, for an unknown cause. So the zero of these shifts is unsure by about that much, and those from the blank were mostly more negative than the measured ones.", "threshold_shift_of_all_cells_V": {"mean": -0.3, "standard_error": 0.073, "cells": 127, "mean_from_the_stack_with_no_layer": -0.086}, "r2SCAN": {"vacuum_step_hafnia_less_silica_eV": -2.17, "slab_gap_eV": 3.551, "highest_filled_state_shares": {"O": 0.95, "Si": 0.04, "Hf": 0.0, "Nd": 0.01}, "lowest_empty_state_shares": {"O": 0.4, "Si": 0.0, "Hf": 0.6, "Nd": 0.0}, "threshold_shift_V": 0.555, "largest_force_left_eV_per_angstrom": 0.988, "dopants": {"Nd": {"effective_coordination_number": 4.96, "oxygen_bond_angstrom": 2.356, "share_of_its_oxygens_on_Si": 0.53, "share_of_its_oxygens_on_Hf": 0.53}}, "Si_O_Si_bridges": 41, "oxygens_on_one_Si": 14, "O_O_bonds": 0}, "structure_from_the_learned_potentials": {"cell_angstrom": [10.5, 10.5, 28.0], "elements": "O O Si O O O O Si O O O Si O O O Si O Si Si O O O O O O O Si O Si Si O O O Si O O Si O Si O Si O O O O Si O O Si O Si O O O O Si O O Si O O Si Si O O Si Si O Si Si O O O O Hf O O O O O O O O O Hf Hf O Hf Hf O O Hf O Hf O O O Hf O Hf Hf O O O O O O Hf Hf O O O Hf Hf O O Hf O Hf O O Hf O O O Hf O O O O Hf Hf O Hf O O O Hf O O O O Hf Hf Nd O Nd O Nd O Nd O O O", "tags": "1000100110000110010010110010011010101111100110011111001110000100111100112212111222122212111221121121212122212211121212112222122111122211211121211111111111", "positions_angstrom": [[6.648, 8.821, 9.917], [10.329, 9.98, 5.465], [3.38, 1.358, 6.168], [6.757, 5.049, 8.362], [0.945, 9.373, 9.859], [6.169, 8.656, 5.664], [4.841, 9.188, 7.847], [0.54, 5.111, 15.387], [6.494, 2.705, 12.856], [3.032, 5.545, 5.239], [8.821, 7.913, 5.541], [7.364, 7.682, 6.208], [7.902, 3.769, 6.393], [8.97, 7.047, 9.827], [3.689, 1.819, 10.577], [0.332, 0.782, 6.283], [10.494, 8.426, 7.573], [4.394, 1.984, 9.127], [10.331, 9.633, 8.662], [9.469, 2.91, 8.389], [7.934, 4.838, 12.84], [4.723, 3.605, 8.989], [2.619, 7.644, 11.337], [5.549, 0.781, 9.19], [10.488, 4.592, 6.685], [1.016, 7.548, 5.274], [9.384, 2.945, 10.018], [3.54, 8.05, 5.902], [9.413, 3.357, 6.828], [4.214, 7.522, 10.916], [1.072, 3.925, 14.43], [0.295, 0.471, 7.886], [10.477, 1.963, 10.606], [10.304, 8.426, 5.943], [5.199, 7.618, 12.197], [1.853, 0.997, 5.847], [1.747, 9.045, 11.282], [4.65, 6.235, 9.906], [3.886, 0.832, 11.875], [2.59, 10.35, 11.826], [0.723, 2.368, 14.853], [9.912, 2.078, 5.961], [6.963, 6.157, 5.904], [6.26, 4.512, 10.918], [0.716, 5.151, 9.133], [3.625, 4.202, 6.006], [1.872, 6.428, 7.405], [0.529, 9.004, 12.356], [8.007, 8.236, 9.258], [4.168, 8.933, 10.094], [5.565, 4.9, 9.536], [0.539, 1.359, 13.67], [3.558, 1.579, 7.775], [3.666, 2.724, 5.316], [9.783, 2.472, 15.662], [5.363, 9.651, 9.3], [4.087, 1.726, 13.264], [4.324, 0.111, 5.701], [2.386, 6.914, 5.921], [5.187, 4.408, 6.373], [7.48, 7.823, 7.807], [10.11, 5.809, 10.158], [4.714, 9.126, 6.245], [2.556, 3.998, 7.229], [0.734, 9.361, 17.092], [7.284, 3.7, 11.855], [5.603, 1.886, 13.923], [1.869, 2.022, 15.982], [6.7, 4.818, 6.75], [1.29, 4.928, 7.641], [0.302, 6.258, 11.49], [8.872, 9.639, 9.307], [6.076, 5.514, 22.696], [0.826, 8.268, 20.936], [2.731, 2.987, 17.47], [0.818, 5.541, 20.744], [4.441, 9.611, 16.939], [2.341, 1.446, 18.66], [7.679, 4.452, 16.966], [4.33, 8.27, 20.924], [4.329, 0.295, 20.739], [6.077, 0.264, 22.692], [7.813, 9.639, 17.024], [2.574, 5.516, 22.69], [9.579, 9.388, 21.233], [7.824, 1.551, 22.329], [2.46, 4.278, 19.083], [7.825, 6.8, 22.326], [0.839, 0.084, 18.646], [6.098, 7.047, 18.737], [9.846, 1.478, 18.425], [4.326, 1.553, 22.322], [4.325, 3.019, 20.933], [4.171, 0.155, 18.611], [6.069, 4.452, 18.992], [9.576, 7.953, 22.76], [9.744, 8.374, 15.044], [7.955, 0.286, 18.652], [6.074, 7.956, 22.748], [4.358, 5.901, 18.49], [4.326, 6.805, 22.317], [8.055, 2.522, 10.956], [6.074, 2.705, 22.757], [4.206, 4.393, 17.104], [0.822, 3.016, 20.933], [9.573, 5.511, 22.696], [7.832, 8.265, 20.935], [9.402, 8.376, 16.87], [9.571, 4.135, 21.226], [9.573, 2.703, 22.753], [8.073, 9.098, 12.55], [9.497, 4.372, 19.064], [7.77, 5.861, 18.546], [2.573, 4.136, 21.226], [9.531, 9.53, 19.117], [2.579, 7.955, 22.747], [6.217, 9.21, 13.09], [9.579, 0.263, 22.705], [9.257, 3.091, 17.409], [2.454, 6.781, 18.302], [2.574, 2.704, 22.753], [2.579, 9.388, 21.222], [7.832, 0.289, 20.748], [4.327, 5.54, 20.74], [9.752, 6.832, 18.298], [0.824, 1.552, 22.325], [2.58, 0.264, 22.69], [5.733, 2.94, 15.229], [6.194, 0.429, 14.287], [6.088, 9.956, 19.062], [5.932, 3.241, 17.189], [6.076, 4.137, 21.227], [7.822, 3.012, 20.933], [0.823, 6.802, 22.325], [7.457, 2.019, 17.776], [4.552, 1.922, 17.73], [7.823, 5.54, 20.744], [0.843, 5.667, 18.672], [4.588, 6.929, 16.731], [2.59, 9.482, 19.121], [0.822, 0.293, 20.744], [5.253, 10.471, 11.84], [6.083, 9.388, 21.222], [6.063, 8.328, 16.818], [9.634, 7.308, 13.034], [6.26, 8.029, 14.846], [9.698, 0.499, 12.154], [9.162, 4.525, 10.368], [7.199, 5.567, 14.815], [9.514, 5.52, 15.087], [2.584, 8.135, 16.272], [1.493, 6.388, 15.434], [0.677, 4.403, 16.995], [7.731, 7.017, 16.815]]}, "structure_after_r2SCAN": {"cell_angstrom": [10.5, 10.5, 28.0], "elements": "O O Si O O O O Si O O O Si O O O Si O Si Si O O O O O O O Si O Si Si O O O Si O O Si O Si O Si O O O O Si O O Si O Si O O O O Si O O Si O O Si Si O O Si Si O Si Si O O O O Hf O O O O O O O O O Hf Hf O Hf Hf O O Hf O Hf O O O Hf O Hf Hf O O O O O O Hf Hf O O O Hf Hf O O Hf O Hf O O Hf O O O Hf O O O O Hf Hf O Hf O O O Hf O O O O Hf Hf Nd O Nd O Nd O Nd O O O", "tags": "1000100110000110010010110010011010101111100110011111001110000100111100112212111222122212111221121121212122212211121212112222122111122211211121211111111111", "positions_angstrom": [[6.596, 8.822, 9.919], [10.329, 9.98, 5.465], [3.38, 1.358, 6.168], [6.757, 5.049, 8.362], [0.88, 9.366, 9.87], [6.169, 8.656, 5.664], [4.841, 9.188, 7.847], [-0.212, 4.344, 15.578], [6.326, 2.938, 13.11], [3.032, 5.545, 5.239], [8.821, 7.913, 5.541], [7.364, 7.682, 6.208], [7.902, 3.769, 6.393], [8.876, 7.03, 9.942], [3.484, 1.719, 10.484], [0.332, 0.782, 6.283], [10.494, 8.426, 7.573], [4.345, 1.982, 9.129], [10.331, 9.633, 8.662], [9.469, 2.91, 8.389], [7.834, 4.92, 12.862], [4.723, 3.605, 8.989], [2.471, 7.582, 11.269], [5.502, 0.778, 9.254], [10.488, 4.592, 6.685], [1.016, 7.548, 5.274], [9.243, 2.884, 10.013], [3.54, 8.05, 5.902], [9.413, 3.357, 6.828], [4.069, 7.483, 10.844], [0.224, 3.178, 14.548], [0.295, 0.471, 7.886], [10.259, 1.816, 10.565], [10.304, 8.426, 5.943], [5.011, 7.574, 12.146], [1.853, 0.997, 5.847], [1.547, 8.936, 11.317], [4.592, 6.221, 9.845], [3.632, 0.755, 11.801], [2.348, 10.252, 11.912], [-0.091, 1.613, 14.983], [9.912, 2.078, 5.961], [6.963, 6.157, 5.904], [6.175, 4.512, 10.939], [0.683, 5.16, 9.127], [3.625, 4.202, 6.006], [1.872, 6.428, 7.405], [0.208, 8.779, 12.244], [7.951, 8.221, 9.27], [4.057, 8.897, 10.039], [5.545, 4.91, 9.522], [-0.274, 0.688, 13.734], [3.558, 1.579, 7.775], [3.666, 2.724, 5.316], [9.003, 1.601, 15.853], [5.291, 9.64, 9.32], [3.858, 1.771, 13.088], [4.324, 0.111, 5.701], [2.386, 6.914, 5.921], [5.187, 4.408, 6.373], [7.48, 7.823, 7.807], [10.064, 5.725, 10.172], [4.714, 9.126, 6.245], [2.556, 3.998, 7.229], [-0.367, 8.692, 17.041], [7.178, 3.755, 11.94], [5.29, 1.881, 13.871], [1.091, 1.258, 16.046], [6.7, 4.818, 6.75], [1.29, 4.928, 7.641], [0.17, 6.094, 11.564], [8.852, 9.613, 9.311], [5.043, 4.771, 22.76], [-0.207, 7.525, 21.0], [1.787, 2.303, 17.577], [-0.215, 4.797, 20.808], [3.324, 9.002, 16.989], [1.333, 0.742, 18.74], [6.667, 3.806, 17.157], [3.297, 7.526, 20.988], [3.295, -0.449, 20.803], [5.043, -0.48, 22.756], [6.886, 8.968, 17.099], [1.54, 4.772, 22.754], [8.546, 8.644, 21.297], [6.791, 0.808, 22.393], [1.489, 3.574, 19.223], [6.792, 6.056, 22.39], [-0.211, -0.61, 18.674], [5.094, 6.305, 18.981], [8.807, 0.799, 18.518], [3.293, 0.809, 22.387], [3.292, 2.275, 20.998], [3.132, -0.492, 18.673], [5.031, 3.711, 19.086], [8.543, 7.209, 22.825], [8.398, 7.098, 15.01], [6.956, -0.381, 18.712], [5.041, 7.212, 22.812], [3.394, 5.233, 18.598], [3.293, 6.061, 22.382], [7.916, 2.538, 11.082], [5.041, 1.962, 22.821], [3.218, 3.749, 17.178], [-0.211, 2.272, 20.997], [8.54, 4.767, 22.76], [6.799, 7.521, 21.0], [8.366, 7.59, 16.876], [8.538, 3.391, 21.29], [8.539, 1.96, 22.818], [7.708, 9.006, 12.566], [8.58, 3.619, 19.11], [6.733, 5.213, 18.645], [1.539, 3.393, 21.29], [8.526, 8.837, 19.206], [1.546, 7.211, 22.811], [5.85, 9.142, 13.18], [8.546, -0.481, 22.769], [8.223, 2.414, 17.438], [1.458, 6.077, 18.452], [1.54, 1.961, 22.817], [1.546, 8.644, 21.286], [6.798, -0.454, 20.812], [3.294, 4.796, 20.804], [8.74, 6.1, 18.335], [-0.209, 0.808, 22.389], [1.547, -0.48, 22.754], [5.106, 2.759, 15.236], [5.926, 0.457, 14.215], [5.066, 9.277, 19.087], [4.953, 2.646, 17.247], [5.043, 3.393, 21.292], [6.789, 2.268, 20.997], [-0.21, 6.058, 22.389], [6.455, 1.327, 17.757], [3.633, 1.252, 17.792], [6.79, 4.796, 20.808], [-0.14, 4.908, 18.764], [3.649, 6.35, 16.875], [1.531, 8.775, 19.149], [-0.212, -0.45, 20.808], [4.995, 10.386, 11.811], [5.049, 8.644, 21.286], [5.052, 7.848, 16.786], [9.1, 7.126, 12.773], [5.275, 8.139, 14.918], [9.32, 0.196, 11.843], [9.066, 4.47, 10.326], [6.712, 4.858, 14.876], [8.671, 4.356, 15.788], [1.61, 7.415, 16.577], [0.514, 5.762, 15.471], [0.112, 3.663, 17.121], [6.58, 6.366, 16.879]]}, "notes_on_the_results": {"known_limit": "Where our DFT code holds a lanthanide's 4f shell in the core, it uses pslibrary's PAW files with an added f projector. That projector was set by agreement with VASP, so a repeat in VASP isn't wholly independent. "}, "run_times": ["melt and quench of 2 cells with the learned potential PET-MAD, 64 runs (154 atoms): 2,499 to 5,071 s each on 4 vCPUs (AMD EPYC, Intel Xeon).", "r²SCAN relaxation in our DFT code, 127 runs (154 atoms): 107 to 627 s each on 16 vCPUs (AMD EPYC, Intel Xeon).", "HSE06 single point in our DFT code, 4 runs (154 atoms): 523 to 857 s each on 16 vCPUs (AMD EPYC, Intel Xeon)."]}